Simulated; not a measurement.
{"formula": "C13H23ClO", "space_group": "P2_1", "property": "band gap", "method": {"name": "HSE06, without phonons or spin–orbit coupling, but for the values that name the coupling", "program": "dft", "known_error": "In our tests on crystals of molecules or rare-gas atoms, HSE06's gap was 2 to 4.6 eV narrower than our G₀W₀'s and 3.8 narrower than one measured band gap, though 0.3 above one edge of absorption."}, "notes": ["HSE06's band edges were sought on its k-mesh, at points where the ground state's bands lie at or near their edges, and where its own levels pointed to a narrower gap. So a place that symmetry doesn't fix is usually taken from those bands, and is only rough.", "Coordinates of k are in the reciprocal axes of the conventional cell."], "values": {"band_gap_eV": 6.26, "gap_type": "direct", "valence_top_at": "near k = (0.04, 0.01, 0.04)", "conduction_bottom_at": "near k = (0.04, 0.01, 0.04)", "least_direct_gap_eV": 6.26, "band_gap_with_spin_orbit_eV": 6.26}, "structure": {"cell": {"a": 6.402, "b": 7.895, "c": 11.916, "beta": 95.03}, "sites": [["C", "2a", 0.0305, -0.0004, 0.1793], ["C", "2a", 0.0354, 0.8836, 0.2819], ["C", "2a", 0.0492, 0.9887, 0.3898], ["C", "2a", 0.155, 0.2674, 0.7256], ["C", "2a", 0.1934, 0.2359, 0.0794], ["C", "2a", 0.2153, 0.1237, 0.1844], ["C", "2a", 0.2163, 0.2308, 0.2925], ["C", "2a", 0.2319, 0.1133, 0.3949], ["C", "2a", 0.3245, 0.5, 0.3945], ["C", "2a", 0.3425, 0.3846, 0.0807], ["C", "2a", 0.3518, 0.4818, 0.1905], ["C", "2a", 0.3768, 0.3785, 0.3006], ["C", "2a", 0.3968, 0.8184, 0.6716], ["H", "2a", 0.0333, 0.9233, 0.1024], ["H", "2a", 0.0356, 0.2914, 0.0736], ["H", "2a", 0.0982, 0.5584, 0.6061], ["H", "2a", 0.0644, 0.9042, 0.4631], ["H", "2a", 0.0605, 0.291, 0.2875], ["H", "2a", 0.1171, 0.571, 0.8281], ["H", "2a", 0.1526, 0.1847, 0.6519], ["H", "2a", 0.1609, 0.1864, 0.8004], ["H", "2a", 0.1781, 0.8068, 0.2832], ["H", "2a", 0.1612, 0.5418, 0.3831], ["H", "2a", 0.2035, 0.1586, 0.0038], ["H", "2a", 0.1998, 0.5475, 0.1876], ["H", "2a", 0.2354, 0.1877, 0.4724], ["H", "2a", 0.3002, 0.3415, 0.7296], ["H", "2a", 0.2986, 0.4696, 0.0106], ["H", "2a", 0.2896, 0.926, 0.6728], ["H", "2a", 0.3508, 0.7231, 0.7304], ["H", "2a", 0.3505, 0.4409, 0.4773], ["H", "2a", 0.3793, 0.0431, 0.3976], ["H", "2a", 0.3787, 0.7641, 0.5869], ["H", "2a", 0.4036, 0.9601, 0.1227], ["H", "2a", 0.425, 0.6122, 0.395], ["H", "2a", 0.471, 0.5812, 0.1916], ["O", "2a", 0.4079, 0.0301, 0.1897], ["Cl", "2a", 0.3936, 0.8166, 0.9534]], "relaxed_in": "r²SCAN+rVV10", "starting_structure": "a measured one from the Crystallography Open Database"}, "ground_state": {"method": "r²SCAN+rVV10", "program": "dft", "energy_above_hull_meV_per_atom": 74, "band_gap_eV": 5.01, "magnetic_order": "none"}, "notes_on_the_results": {"notes": ["Spin–orbit coupling doesn't change the gap in r²SCAN on this structure, and so is taken not to change HSE06's.", "The remaining notes are on the crystal's structure and ground state.", "Its volume ends 6% smaller than in the measured structure from which it began. The calculation leaves out thermal and zero-point expansion."]}, "run_times": {"this_property": ["HSE06 single point with band energies (76 atoms, 12 k-points, bands at 7 k-points): 46 s on 16 vCPUs (AMD EPYC).", "r²SCAN single point, 2 runs (76 atoms): 7 s (16 k-points) and 25 s (72 k-points) on 16 vCPUs (AMD EPYC).", "r²SCAN single point with band energies, 5 runs (76 atoms, 16 k-points): from 11 s (bands at 8 k-points) to 24 s (bands at 55 k-points) on 16 vCPUs (AMD EPYC), summing to 78 s.", "r²SCAN+SOC single point with band energies (76 atoms, 16 k-points, with a search for the band edges over many further k-points): 2.4 min on 16 vCPUs (AMD EPYC).", "Together these used 79 vCPU-minutes.", "Of these, the runs added for a study of the band edges with spin–orbit coupling (methods run: r²SCAN, r²SCAN+SOC) used 67 vCPU-minutes.", "A calculation may also rest on runs that weren't added for it."]}}